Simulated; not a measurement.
{"formula": "Cd(SH)I", "space_group": "Pmn2_1", "property": "orbital make-up of the electronic states", "method": {"name": "r²SCAN+rVV10, with Löwdin's projections of the states", "program": "our DFT code", "known_error": "In our tests on 61 crystals, our DFT code and VASP agreed within 0.05 eV on a centre and 1 point on a share nine times in ten, but another choice of orbitals often changes a share by 10 to 60% of itself, and typically moves a centre by 0.1 eV, or by 0.3 for an early metal's d and 0.7 for a metal's p."}, "notes": ["Our DFT code projects the states on free atoms' orbitals, made orthogonal by Löwdin's method, and our own script averages over energy, so counts and shares are approximate.", "A shell's centre is the mean energy of the middle 80% of its filled states, over all its element's atoms, and its marks are the means around their 10% and 90% points. Its count includes its share of the bonds, so a formally empty shell has one too.", "In our tests against measurement (in arXiv:1505.05245 and arXiv:2007.11150), r²SCAN put the d states of Zn and Cd 1.6 to 3.2 eV too high.", "Energies are from the valence-band top, and states are counted down to −12 eV, or −17 for Cd 4d, S 3p and I 5p. A shell may have gaps between its marks, so its centre is a mean and needn't be a level. Weight in a distant band can pull a mark far out, and the centre too.", "The shares of the highest filled and the lowest empty state are means over any states that are degenerate with them. Those within 0.3 eV can differ, since a flatter band nearby can outweigh that state.", "These states are calculated without spin–orbit coupling, which would split I 5p.", "The remaining notes are on the crystal's structure and ground state.", "The gap in r²SCAN+rVV10 is typically 20 to 30% too narrow, by our tests.", "With spin–orbit coupling a gap in r²SCAN+rVV10 is usually too narrow, so it needn't be nearer the real one than the gap without."], "caution": "Some of these results are doubtful; see the notes after them.", "structure": {"cell": {"a": 4.131, "b": 6.984, "c": 6.511}, "sites": [["Cd", "2a", 0, 0.2041, 0], ["H", "2a", 0, 0.7701, 0.1425], ["S", "2a", 0, 0.918, 0.277], ["I", "2a", 0, 0.5975, 0.7585]], "relaxed_in": "r²SCAN+rVV10", "starting_structure": "a calculated one, made by putting other elements into a structure from the Materials Project or the Crystallography Open Database and relaxing it with the learned potential PET-OMat"}, "values": {"filled_shells": {"Cd 4d": {"electrons_per_atom": 10.0, "centre_eV": -7.95, "lower_mark_eV": -8.1, "upper_mark_eV": -7.8}, "H 1s": {"electrons_per_atom": 0.5, "centre_eV": -5.14, "lower_mark_eV": -6.4, "upper_mark_eV": -4.2}, "S 3p": {"electrons_per_atom": 4.9, "centre_eV": -3.02, "lower_mark_eV": null, "upper_mark_eV": -0.8}, "I 5p": {"electrons_per_atom": 5.6, "centre_eV": -1.55, "lower_mark_eV": -3.7, "upper_mark_eV": -0.5}}, "shares_within_0.3_eV_of_the_valence_band_top_percent": {"I 5p": 85, "S 3p": 12, "Cd 4d": 2, "the rest": 1}, "shares_within_0.3_eV_of_the_conduction_band_bottom_percent": {"I 5p": 13, "S 3p": 6, "the rest": 80}, "shares_of_the_highest_filled_state_percent": {"I 5p": 89, "S 3p": 9, "Cd 4d": 2}, "shares_of_the_lowest_empty_state_percent": {"I 5p": 11, "S 3p": 3, "H 1s": 1, "the rest": 85}}, "ground_state": {"method": "r²SCAN+rVV10", "program": "our DFT code", "energy_above_hull_meV_per_atom": 6, "magnetic_order": "none"}, "notes_on_the_results": {"notes": ["Part of S 3p lies far down, among the s bands, which pull its lower mark down to −5.6 eV, so that isn't given as a value.", "The rest of the states lies in shells that aren't named, such as most elements' outer s, or in no orbital, as between the atoms. At the conduction-band bottom it is so large that the named shells are a poor description. Most metals' empty p shells aren't projected on, so their neighbours' counts and shares take in part of that weight.", "The remaining notes are on the crystal's structure and ground state.", "The crystal's strongest bonds, judged by their lengths, formed layers before its relaxation, and now form a three-dimensional network."]}, "run_times": {"this_property": ["Our DFT code, r²SCAN+rVV10 single point with density of states (8 atoms, 96 k-points, 1,008-point k-mesh for the density of states): 30 s on 16 vCPUs (Intel Xeon)."]}}